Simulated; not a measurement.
{"formula": "Y3BiSe2", "space_group": "P-3m1", "property": "plasma frequency and Fermi velocity", "method": {"name": "r²SCAN+rVV10", "program": "The DFT code and BoltzTraP2 26.3.1", "known_error": "In our tests on 28 metals, its plasma frequencies missed the measured ones by 13% in the median and were mostly too high, most of all in the magnets Fe and FeSn, at 1.7 and 2.6 times the measured."}, "notes": ["BoltzTraP2 interpolated the bands from 8394 irreducible k-points. The sums over the Fermi surface are at 300 K, without spin–orbit coupling. The plasma frequency is Drude's, unscreened. All electrons are taken to have one mean free path λ, which isn't calculated. Correlations that make electrons heavier are left out."], "values": {"plasma_frequency_eV": 3.55, "rms_fermi_velocity_1e5_m_per_s": 5.49, "resistivity_times_mean_free_path_1e-16_ohm_m2": 23.1, "lowest_plasma_frequency_eV": 2.83, "highest_plasma_frequency_eV": 3.86, "resistivity_times_mean_free_path_along_best_axis_1e-16_ohm_m2": 19.6, "resistivity_times_mean_free_path_along_worst_axis_1e-16_ohm_m2": 36.0}, "structure": {"cell": {"a": 4.205, "c": 10.174}, "sites": [["Y", "1a", 0, 0, 0], ["Y", "2d", "1/3", "2/3", 0.3136], ["Bi", "1b", 0, 0, 0.5], ["Se", "2d", "1/3", "2/3", 0.8429]], "relaxed_in": "r²SCAN+rVV10", "starting_structure": "a calculated one from the Open Quantum Materials Database"}, "ground_state": {"method": "r²SCAN+rVV10", "program": "dft", "energy_above_hull_meV_per_atom": 22, "magnetic_order": "none"}, "notes_on_the_results": {"notes": ["The plasma frequency is 3.86 eV in the ab plane and 2.83 along c, with a root mean square of 3.55. On their own k-mesh, these sums have 0.42 states per eV and atom at the Fermi level.", "The resistivity times λ is 19.6 × 10⁻¹⁶ Ω m² in the ab plane and 36.0 along c, with a harmonic mean of 23.1."]}, "run_times": {"this_property": ["r²SCAN+rVV10 single point with band energies (6 atoms, 400 k-points, bands at 68 k-points): 17 s on 4 vCPUs (AMD EPYC).", "r²SCAN+rVV10 single point with band energies, 6 runs (6 atoms, 400 k-points): from 7 s (bands at 320 k-points) to 17 s (bands at 1,103 k-points) on 16 vCPUs, summing to 68 s.", "BoltzTraP2, band interpolation and Boltzmann transport, 5 runs (6 atoms, 4 bands): from 4 s (68 irreducible k-points) to 65 s (2,719 irreducible k-points) on 4 vCPUs (AMD EPYC), summing to 91 s.", "BoltzTraP2, band interpolation and Boltzmann transport (6 atoms, 4 bands, 8,394 irreducible k-points): 5.7 min on 32 vCPUs (Intel Xeon).", "r²SCAN+rVV10 single point with band energies, 6 runs (6 atoms, 400 k-points): from 9 s (bands at 320 k-points) to 35 s (bands at 2,719 k-points) on 16 vCPUs (AMD EPYC), summing to 2.4 min.", "Together these used 4.1 vCPU-hours."]}}